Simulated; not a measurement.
{"formula": "KSb4F13", "space_group": "I4/m", "property": "relaxed structure and formation energy", "method": {"name": "r²SCAN+rVV10", "program": "our DFT code", "known_error": "On crystals of molecules or chains in our tests, it missed measured formation enthalpies by 0.07 eV per atom and volumes by 3% on average; but in 131 F-rich crystals, r²SCAN+rVV10, mostly without a U, made every volume smaller than the measured one, by 6% on average. Its competing phases and elements may have used any of our builds. Put on one zero, their energies agreed within 0.13 meV per atom in nine of ten, but about one magnetic run in fifty ended in another state."}, "notes": ["A learned potential took the relaxation's first steps, and DFT finished it. No distortion of lower symmetry was looked for, except any that an order of spins or orbitals brings, so the crystal may be unstable against one.", "The values with spin–orbit coupling rest on a further run, with no atom moved. All the others leave it out. In our tests on six compounds, our DFT code and VASP differed by 0.01 eV per atom on average in the coupling's effect on the formation energy.", "The hull is built from a list of measured and predicted phases of these elements, in the same method. Most of those were relaxed by a learned potential and then loosely by DFT, which in a few left the potential's cell as it was.", "A label such as F1 counts that element's sites, in the structure's order.", "The formation energy is relative to bcc K, rhombohedral Sb and F₂ molecules.", "A real form can lie above another if it is made at high pressure or temperature. DFT can also misrank two forms, as r²SCAN puts rutile above anatase, and hcp Co above bcc.", "The gap of a halide in r²SCAN+rVV10 is typically 25 to 35% too narrow, by our tests."], "values": {"formation_energy_eV_per_atom": -2.557, "energy_above_hull_meV_per_atom": 63, "cohesive_energy_eV_per_atom": 3.87, "band_gap_eV": 5.11, "gap_is_direct": false, "least_direct_gap_eV": 5.2, "density_g_per_cm3": 4.7, "volume_Å3_per_atom": 15.17, "magnetic_order": "none", "formation_energy_with_spin_orbit_eV_per_atom": -2.547, "band_gap_with_spin_orbit_eV": 5.07, "least_direct_gap_with_spin_orbit_eV": 5.15, "dimensions_of_bonding": 1, "is_polar": false, "nearest_neighbours_Å": {"Sb–F": 1.94, "F–F": 2.69, "K–F": 2.7}, "neighbours": {"K": "10 F (8 at 2.70 and 2 at 2.78 Å)", "Sb": "4 F (2 at 1.94, 1 at 1.98 and 1 at 2.72 Å) [SbF₃ trigonal pyramid; 2 more F at 2.89 Å]", "F1": "8 F at 2.69 Å, 4 Sb at 2.72 Å and 2 K at 2.78 Å", "F2": "1 Sb at 1.98 Å", "F3": "1 Sb at 1.94 Å and 1 K at 2.70 Å"}, "shortest_distances_of_other_pairs_Å": {"Sb–Sb": 3.85, "K–Sb": 3.89}, "lowest_mixture_of_other_formulas": [{"formula": "KSb2F7", "space_group": "P2_1/c", "share_of_atoms": 0.556, "formation_energy_eV_per_atom": -2.684, "structure_is_from": "the Materials Project"}, {"formula": "SbF3", "space_group": "Ama2", "share_of_atoms": 0.444, "formation_energy_eV_per_atom": -2.51, "structure_is_from": "the Materials Project"}], "energy_above_that_mixture_meV_per_atom": 50}, "measured": ["Measured on KSb4F13 (I-4): density 4.32 g/cm³ (measured density).", "Measured: volume 16.42 Å³/atom (diffraction)."], "structure": {"cell": {"a": 9.913, "c": 5.556}, "sites": [["K", "2a", 0, 0, 0], ["Sb", "8h", 0.2256, 0.4944, 0], ["F", "2b", 0, 0, 0.5], ["F", "8h", 0.0683, 0.6178, 0], ["F", "16i", 0.1123, 0.2041, 0.2516]], "relaxed_in": "r²SCAN+rVV10", "before_relaxation": {"source": "a calculated one from the Materials Project", "space_group": "I4/m", "cell": {"a": 10.238, "c": 5.954}, "sites": [["K", "2a", 0, 0, 0], ["Sb", "8h", 0.231, 0.4976, 0], ["F", "2b", 0, 0, 0.5], ["F", "8h", 0.0756, 0.6135, 0], ["F", "16i", 0.1101, 0.2015, 0.2597]]}}, "notes_on_the_results": {"notes": ["Through its 4 F, Sb shares corners with 3 Sb (Sb–F–Sb 90 to 180°). That count leaves out K.", "The strongest bonds, judged by their lengths, form chains, and the shortest contact between those is F–F at 2.70 Å.", "The crystal lies 63 meV per atom above another structure of this formula, one from the Materials Project in space group I-4. That structure has a formation energy of −2.620 eV per atom and 15.4 Å³ per atom, and is listed with 18 atoms in its primitive cell. On its own mesh of k-points, that structure's gap is 5.2 eV in r²SCAN+rVV10. The Materials Project or the COD lists a sample in that space group.", "The relaxed crystal is itself among the listed phases, one from the Materials Project, and the Materials Project or the COD lists a sample in its space group.", "No moments survive from a start with parallel spins.", "The band gap is indirect, from the zone-boundary point k = (0.5, 0.5, 0.5) to a point near k = (0, 0, 0.47). The least direct gap lies at the zone-boundary point k = (0.5, 0.5, 0.5). Here k is in the reciprocal axes of the conventional cell."]}, "run_times": {"relaxation_and_ground_state": ["Our DFT code, r²SCAN+rVV10 single point, 2 runs (18 atoms): 7 s (24 k-points) and 13 s (32 k-points, spin-polarised) on 4 vCPUs (AMD EPYC).", "Our DFT code, r²SCAN+rVV10 relaxation, 2 runs (18 atoms): 8 s (160 k-points, 2 steps) and 11 s (32 k-points, 9 steps) on 16 vCPUs (AMD EPYC).", "Our DFT code, r²SCAN+rVV10 single point with band energies, 3 runs (18 atoms, 32 k-points): from 7 s (bands at 25 k-points) to 9 s (bands at 46 k-points) on 16 vCPUs (AMD EPYC), summing to 23 s.", "Our DFT code, r²SCAN+rVV10+SOC single point with band energies (18 atoms, 24 k-points, bands at 11 k-points): 9 s on 16 vCPUs (AMD EPYC).", "Together these used 15 vCPU-minutes."]}}